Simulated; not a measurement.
{"formula": "Sr3ScRu2O9", "space_group": "P-3m1", "property": "plasma frequency and Fermi velocity", "method": {"name": "r²SCAN", "program": "The DFT code and BoltzTraP2 26.3.1", "known_error": "In our tests on 28 metals, its plasma frequencies missed the measured ones by 13% in the median and were mostly too high, most of all in the magnets Fe and FeSn, at 1.7 and 2.6 times the measured."}, "notes": ["BoltzTraP2 interpolated the bands from 449 irreducible k-points. The sums over the Fermi surface are at 300 K, without spin–orbit coupling. The plasma frequency is Drude's, unscreened. All electrons are taken to have one mean free path λ, which isn't calculated. Correlations that make electrons heavier are left out.", "These are the figures of the magnetic order that is given, and can change much with that order.", "The remaining notes are on the crystal's structure and ground state.", "Without a U, r²SCAN can turn an insulating oxide or halide with moments into a metal.", "r²SCAN can give a metal moments that are too large, or that the real one lacks, and can choose the wrong order."], "caution": "Some of these results are doubtful; see the notes after them.", "values": {"plasma_frequency_eV": 1.93, "rms_fermi_velocity_1e5_m_per_s": 3.5, "resistivity_times_mean_free_path_1e-16_ohm_m2": 46.7, "lowest_plasma_frequency_eV": 0.13, "highest_plasma_frequency_eV": 2.36, "resistivity_times_mean_free_path_along_best_axis_1e-16_ohm_m2": 31.2, "resistivity_times_mean_free_path_along_worst_axis_1e-16_ohm_m2": null}, "structure": {"cell": {"a": 5.617, "c": 6.888}, "sites": [["Sr", "1a", 0, 0, 0], ["Sr", "2d", "1/3", "2/3", 0.3324], ["Sc", "1b", 0, 0, 0.5], ["Ru", "2d", "1/3", "2/3", 0.834], ["O", "3e", 0.5, 0, 0], ["O", "6i", 0.1714, 0.8286, 0.6735]], "relaxed_in": "r²SCAN", "starting_structure": "a calculated one from the Alexandria database"}, "ground_state": {"method": "r²SCAN", "program": "dft", "energy_above_hull_meV_per_atom": 9, "magnetic_order": "antiferromagnetic"}, "notes_on_the_results": {"notes": ["The plasma frequency is 2.36 eV in the ab plane and 0.13 along c, with a root mean square of 1.93. On their own k-mesh, these sums have 0.15 states per eV and atom at the Fermi level.", "The resistivity times λ is 31.2 × 10⁻¹⁶ Ω m² in the ab plane and 9200 along c, with a harmonic mean of 46.7. A product of over 999 isn't given as a value, since it is only rough, and the k-mesh's noise can make it far too low.", "A plasma frequency under 0.2 eV may be mostly the k-mesh's noise.", "The remaining notes are on the crystal's structure and ground state.", "The crystal lies 9 meV per atom above another structure of this formula, one built by analogy with a form of Sr₃CaRu₂O₉, in space group P2_1/c.", "The Ru ions lie on a symmetry axis and, by a rough count from the net moment, may have their d level partly filled, and no run started from a Jahn–Teller distortion that alternates from ion to ion. So r²SCAN could have missed a gap that needs such a distortion, or an order of the orbitals or charges.", "The ground state leaves out spin–orbit coupling, which is strong on Ru, and can change or remove the moments, and with them the order and any gap."]}, "run_times": {"this_property": ["r²SCAN single point with band energies, 7 runs (30 atoms, 576 k-points, spin-polarised): from 53 s (bands at 31 k-points) to 3.0 min (bands at 320 k-points) on 16 vCPUs (AMD EPYC), summing to 14 min.", "BoltzTraP2, band interpolation and Boltzmann transport, 4 runs (30 atoms, 6 bands): from 3 s (31 irreducible k-points) to 4 s (449 irreducible k-points) on 4 vCPUs (AMD EPYC), summing to 13 s.", "Together these used 3.8 vCPU-hours."]}}